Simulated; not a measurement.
{"material": "amorphous Nb₆₉Ta₁₈Ti₁₃ oxide", "nominal_atomic_percent": {"Nb": 20.09, "O": 70.89, "Ta": 5.24, "Ti": 3.78}, "how_its_cells_were_made": "The learned potential PET-MAD-S 1.6 cooled 6 melts of about 101 atoms (starting temperature 3300 to 3700 K) at 72 to 81 K/ps, with its pressure corrected to DFT's, to 45% of their starting temperature, and then to 300 K in a few ps. VASP, in r²SCAN+rVV10 without spin, then relaxed each glass's atoms and volume at 0 K. Springs kept the hot anions from pairing. So fast a quench leaves more disorder than a real glass has, and the composition may really crystallise or unmix.", "cell": "Number 4 of 6. One cell's values scatter about the glass's.", "atoms_in_the_cell": {"Nb": 21, "O": 73, "Ta": 5, "Ti": 4}, "structure": {"method": "A learned potential's quench, last relaxed in r²SCAN+rVV10 by our DFT code.", "cubic_cell_side_angstrom": 11.394, "positions_angstrom": {"Nb": [[1.96, 1.76, 5.48], [8.26, 3.16, 4.73], [0.77, 7.33, 7.09], [6.64, 11.06, 9.54], [3.71, 0.19, 11.01], [6.57, 7.29, 10.8], [0.1, 4.59, 3.57], [7.68, 0.13, 4.0], [3.03, 10.14, 7.54], [2.24, 4.88, 6.25], [5.21, 5.24, 3.84], [1.54, 2.29, 0.84], [8.76, 6.49, 4.14], [0.87, 7.54, 2.69], [11.18, 7.63, 10.49], [3.93, 8.68, 4.39], [9.66, 9.43, 5.61], [4.69, 6.93, 7.32], [9.4, 3.38, 7.64], [4.43, 4.63, 9.67], [6.17, 2.41, 7.23]], "O": [[0.64, 5.87, 5.68], [3.13, 9.86, 11.21], [6.98, 6.27, 3.67], [8.52, 1.83, 8.2], [2.64, 6.99, 6.69], [8.11, 7.36, 9.61], [8.24, 10.55, 8.58], [6.66, 6.69, 7.33], [5.09, 8.17, 0.52], [9.4, 4.5, 3.78], [1.46, 5.7, 2.81], [5.03, 10.84, 1.32], [7.59, 8.62, 0.69], [2.29, 7.9, 4.13], [6.68, 3.88, 4.28], [3.5, 1.37, 1.32], [8.8, 8.53, 7.0], [5.34, 6.38, 9.46], [6.87, 5.94, 0.41], [7.94, 11.36, 11.02], [3.57, 11.08, 8.97], [3.2, 1.68, 4.11], [1.53, 7.98, 10.29], [5.83, 0.53, 3.71], [9.96, 3.13, 5.91], [11.25, 5.69, 10.46], [11.3, 7.59, 1.04], [7.56, 3.72, 6.65], [5.49, 8.84, 3.27], [10.64, 6.57, 3.37], [11.1, 3.19, 8.48], [1.05, 0.83, 1.97], [1.52, 9.1, 7.72], [7.7, 10.42, 5.59], [4.83, 3.89, 2.65], [8.95, 6.17, 5.91], [8.87, 8.36, 4.16], [6.24, 0.52, 7.79], [4.2, 8.51, 8.09], [2.16, 1.24, 10.72], [3.72, 4.93, 5.06], [3.9, 5.22, 7.71], [10.15, 11.1, 1.54], [4.41, 6.3, 2.54], [4.02, 9.79, 5.86], [8.48, 1.76, 3.42], [7.63, 10.46, 2.32], [5.57, 3.39, 8.77], [2.5, 3.82, 1.28], [1.18, 5.49, 8.05], [9.08, 5.1, 8.36], [10.78, 7.43, 8.46], [4.89, 7.24, 5.41], [4.94, 3.99, 11.34], [3.45, 6.09, 11.21], [9.99, 9.18, 10.8], [2.32, 0.29, 6.57], [0.12, 3.34, 2.31], [10.0, 11.02, 6.64], [0.35, 3.08, 11.04], [11.23, 8.41, 5.79], [2.63, 3.96, 9.73], [0.5, 0.95, 4.6], [2.17, 3.09, 6.92], [0.44, 9.47, 3.19], [4.82, 2.46, 6.18], [3.26, 10.36, 3.37], [2.38, 7.99, 1.56], [9.65, 10.89, 4.09], [7.57, 1.45, 5.68], [6.04, 9.43, 9.85], [1.29, 3.67, 4.76], [5.38, 0.86, 10.44]], "Ta": [[8.86, 10.13, 0.59], [11.29, 11.21, 3.09], [8.43, 6.85, 7.82], [4.13, 0.49, 2.9], [0.76, 4.3, 9.57]], "Ti": [[6.03, 9.37, 1.68], [3.97, 4.87, 1.27], [8.33, 0.17, 7.14], [3.19, 7.96, 0.03]]}}, "density": {"method": "The volume that VASP's r²SCAN+rVV10 gave after the learned potential's quench.", "known_error": "It was 4% from the measured density (root mean square) in 45 oxide glasses and dense films.", "g_per_cm3": 4.73}, "thermal_conductivity": {"method": "Calculated by the harmonic theory of Allen and Feldman, in r²SCAN+rVV10 without spin, by our plane-wave PAW DFT code. That relaxed the cell's atoms again at its volume, to 0.003 eV/Å, and found its force constants by perturbation theory, at 500 eV and Γ. They were interpolated to 4×4×4 wavevectors, with the long-ranged forces of the Born charges. A mode's diffusivity sums its couplings to the others by the heat flux, and we gave that sum's delta function a Gaussian's standard deviation of 1.1 meV, which is four spacings of the lower half of the modes. The modes have Bose–Einstein statistics, and the structure is frozen at every temperature. Anharmonicity, the long free paths of sound waves, any electrons' heat and a film's interfaces are left out.", "known_error": "It usually reads low, and it failed its check on films. For about 55 bulk oxide glasses at room temperature, it gave a median 0.8 of the measured value, and 0.65 to 1.1 for eight in ten. About a quarter of those were measured as diffusivities, which we multiplied by our own heat capacities. For 19 oxide and nitride films the median was 0.8 too, but that range was 0.5 to 1.6, and it predicted the changes between one laboratory's films no better than assuming none. In–Zn and In–Ga–Zn oxides read 0.45 to 0.75, and no oxide of Hf or Zr could be checked. Other temperatures are nearly unchecked, and the cold values can be much lower still, as Si₃N₄'s was at 100 K.", "at_300_k_w_per_m_k": 0.742, "along_x_y_and_z_at_300_k_w_per_m_k": [0.709, 0.739, 0.778], "by_temperature_w_per_m_k": {"100 K": 0.378, "150 K": 0.518, "200 K": 0.617, "250 K": 0.689, "300 K": 0.742, "400 K": 0.811, "500 K": 0.852, "600 K": 0.877}}, "dielectric_response": {"method": "Perturbation theory in r²SCAN+rVV10 by our DFT code, on a shifted 2×2×2 mesh, with the ions' part from the harmonic modes at Γ. One soft mode can dominate that part in a cell.", "known_error": "These weren't themselves checked against measurements. In 356 oxide cells both constants were a median 2% above those of a method in VASP, whose static constant erred by about 25% against measured oxides. That one was 1.6 to 1.8 times too high for five of nine films with much La or Zr, and only 0.4 to 0.6 of the four highest measured constants, those of Nb₂O₅, SrTa₂O₆, LaLuO₃ and a bismuth borate.", "electronic_dielectric_constant": 4.49, "static_dielectric_constant": 23.1, "mean_born_charges_e": {"Nb": 6.2, "O": -2.5, "Ta": 6.55, "Ti": 4.94}}, "run_times": ["r²SCAN+rVV10 relaxation, perturbation theory with a field and Allen–Feldman sums in our DFT code (103 atoms): 612 s on 16 vCPUs (AMD EPYC)."]}